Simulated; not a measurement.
{"formula": "Ba5In2P6", "space_group": "Pbam", "property": "relaxed structure and formation energy", "method": {"name": "r²SCAN+rVV10", "program": "dft", "known_error": "On compounds with a large volume per atom in our tests, it missed measured formation enthalpies by 0.06 eV per atom and volumes by 1.7% on average. Its competing phases and elements may have used one too. Put on one zero, their energies agreed within 0.13 meV per atom in nine of ten, but about one magnetic run in fifty ended in another state."}, "notes": ["A learned potential took the relaxation's first steps, and DFT finished it. No distortion of lower symmetry was looked for, except any that an order of spins or orbitals brings, so the crystal may be unstable against one.", "The hull is built from a list of measured and predicted phases of these elements, in the same method. Most of those were relaxed by a learned potential and then loosely by DFT, which in a few left the potential's cell as it was.", "A label such as Ba1 counts that element's sites, in the structure's order.", "The formation energy is relative to bcc Ba, fcc In and black P (measured enthalpies usually start from red P or else from white P, which lies higher).", "Our list of phases has no other structure of this formula, so none was compared."], "caution": "Some of these results are doubtful; see the notes after them.", "structure": {"cell": {"a": 12.493, "b": 14.143, "c": 4.399}, "sites": [["Ba", "2a", 0, 0, 0], ["Ba", "4g", 0.0818, 0.2588, 0], ["Ba", "4g", 0.1766, 0.5121, 0], ["In", "4h", 0.1773, 0.7132, 0.5], ["P", "4g", 0.1622, 0.8121, 0], ["P", "4h", 0.0088, 0.4208, 0.5], ["P", "4h", 0.158, 0.1041, 0.5]], "relaxed_in": "r²SCAN+rVV10", "before_relaxation": {"source": "a guess, made by putting other elements into another crystal's structure, and relaxing or resizing it with learned potentials", "space_group": "Pbam", "cell": {"a": 12.558, "b": 14.262, "c": 4.407}, "sites": [["Ba", "2a", 0, 0, 0], ["Ba", "4g", 0.0797, 0.2597, 0], ["Ba", "4g", 0.1776, 0.5108, 0], ["In", "4h", 0.1797, 0.7125, 0.5], ["P", "4g", 0.1636, 0.8105, 0], ["P", "4h", 0.008, 0.4217, 0.5], ["P", "4h", 0.1567, 0.1042, 0.5]]}}, "values": {"formation_energy_eV_per_atom": -1.087, "energy_above_hull_meV_per_atom": 17, "cohesive_energy_eV_per_atom": 3.99, "band_gap_eV": 0.32, "gap_is_direct": true, "least_direct_gap_eV": 0.32, "density_g_per_cm3": 4.71, "volume_Å3_per_atom": 29.89, "magnetic_order": "none", "dimensions_of_bonding": 3, "is_polar": false, "nearest_neighbours_Å": {"P–P": 2.25, "In–P": 2.57, "Ba–P": 3.21}, "neighbours": {"Ba1": "6 P (4 at 3.30 and 2 at 3.34 Å) [BaP₆ octahedron, angles 84 to 96°]", "Ba2": "6 P at 3.21 to 3.30 Å [BaP₆ octahedron, angles 82 to 96°]", "Ba3": "7 P at 3.29 to 3.47 Å", "In": "4 P (1 at 2.57, 2 at 2.61 and 1 at 3.00 Å) [InP₄, with angles of 104, 106, 112 and 115°]", "P1": "2 In at 2.61 Å (115° apart) and 4 Ba at 3.21 to 3.47 Å", "P2": "1 P at 2.25 Å, 1 In at 3.00 Å and 6 Ba (4 at 3.30 and 2 at 3.33 Å)", "P3": "1 In at 2.57 Å and 6 Ba (2 at 3.25, 2 at 3.29 and 2 at 3.30 Å)"}, "shortest_distances_of_other_pairs_Å": {"Ba–In": 3.6, "Ba–Ba": 3.77}, "lowest_mixture_of_other_formulas": [{"formula": "Ba3In2P4", "space_group": "C2/c", "share_of_atoms": 0.462, "formation_energy_eV_per_atom": -1.027, "structure_is_from": "the Materials Project"}, {"formula": "Ba3InP3", "space_group": "Pnma", "share_of_atoms": 0.359, "formation_energy_eV_per_atom": -1.162, "structure_is_by_analogy": true}, {"formula": "Ba3P4", "space_group": "Fdd2", "share_of_atoms": 0.179, "formation_energy_eV_per_atom": -1.186, "structure_is_from": "the Materials Project"}], "energy_above_that_mixture_meV_per_atom": 17}, "notes_on_the_results": {"notes": ["With a gap as narrow as this crystal's, r²SCAN+rVV10 can put the wrong valley lowest, as it does in Ge.", "Through its 6 P, Ba1 shares faces with 4 Ba, edges with 2 Ba, and corners with 10 Ba (Ba–P–Ba 125 to 141°) and 8 In. Through its 6 P, Ba2 shares faces with 2 Ba, edges with 4 Ba and 4 In, and corners with 12 Ba (Ba–P–Ba 123 to 155°). Through its 7 P, Ba3 shares faces with 5 Ba, edges with 4 Ba and 2 In, and corners with 9 Ba and 4 In. Through its 4 P, In shares edges with 6 Ba, and corners with 8 Ba and 2 In (In–P–In 115°).", "The relaxed crystal is itself among the listed phases, one built by analogy with a form of Ba₅In₂Sb₆.", "No moments survive from a start with parallel spins.", "The band gap is direct, at a point near k = (0, 0.37, 0). Here k is in the reciprocal axes of the conventional cell.", "In r²SCAN+rVV10, a gap as narrow as this crystal's is often half the real one, or less."]}, "run_times": {"relaxation_and_ground_state": ["The learned potential PET-MAD, first guess at the structure, which DFT may not use (26 atoms): 16 s on 4 vCPUs (AMD EPYC).", "r²SCAN+rVV10 single point, 2 runs (26 atoms): 16 s (12 k-points, spin-polarised) and 18 s (48 k-points) on 16 vCPUs (AMD EPYC).", "r²SCAN+rVV10 relaxation (26 atoms, 24 k-points, 5 steps): 25 s on 16 vCPUs (AMD EPYC).", "r²SCAN+rVV10 single point with band energies, 3 runs (26 atoms, 32 k-points): from 18 s (bands at 13 k-points) to 40 s (bands at 70 k-points) on 16 vCPUs (AMD EPYC), summing to 76 s.", "Together these used 37 vCPU-minutes."]}}